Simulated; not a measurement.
{"formula": "SrCuInS3", "space_group": "P2_1/m", "property": "Seebeck coefficient against doping and temperature", "of": {"carriers": "electrons"}, "method": {"name": "Boltzmann equation at a constant relaxation time, on r²SCAN's bands with spin–orbit coupling", "program": "The DFT code and BoltzTraP2 26.3.1", "known_error": "In our tests on 18 doped crystals with gaps under 1 eV in r²SCAN, it missed 76 measured coefficients by 24 μV/K in the median, and nine in ten by under 100. Our checks add no k-points between the lines that a note describes, so a value can occasionally be off by several times what they show, above all where many bands cross near an edge, as in a supercell."}, "notes": ["Each mass is that of one parabolic band with as many electrons and the same conductivity or Seebeck coefficient. Those are of the electrons alone, and count the undoped crystal's own among them.", "The values without an axis are for grains of all orientations side by side. In so low a symmetry the axes are the conductivity's principal ones, which are found anew at each doping and temperature.", "While one sign of carrier conducts, the coefficient depends on how the relaxation time changes with energy, and not on its length. The second set of values has scattering in proportion to the density of states, which in doped crystals missed measurements by more, nearly always falling short, and sometimes had the wrong sign.", "Doping only moves the Fermi level in the static crystal's bands, which is crude at 10²¹ per cm³. Phonon drag and polarons are left out, and whether the crystal can be so doped or so heated isn't calculated.", "The remaining notes are on the crystal's structure and ground state.", "r²SCAN puts Cu's and Ag's filled d levels too high, so such a compound's gap is typically 0.6 to 1.1 eV too narrow, and can close."], "caution": "Some of these results are doubtful; see the notes after them.", "structure": {"cell": {"a": 8.117, "b": 3.914, "c": 8.478, "beta": 104.28}, "sites": [["Sr", "2e", 0.1881, 0.25, 0.2435], ["Cu", "2e", 0.0696, 0.25, 0.5795], ["In", "2e", 0.667, 0.25, 0.1561], ["S", "2e", 0.1117, 0.25, 0.8631], ["S", "2e", 0.56, 0.25, 0.8422], ["S", "2e", 0.7754, 0.25, 0.4702]], "relaxed_in": "r²SCAN", "starting_structure": "a calculated one from the Open Quantum Materials Database"}, "values": {"net_doping_per_cm3": [1e+18, 1e+19, 1e+20, 1e+21], "seebeck_coefficient_microvolt_per_K": {"300 K": [-342, -170, -92, -54], "600 K": [-509, -321, -178, -98], "900 K": [-531, -429, -255, -130]}, "seebeck_coefficient_with_scattering_by_density_of_states_microvolt_per_K": {"300 K": [-273, -92, 28, 12], "600 K": [-385, -191, -29, 11], "900 K": [-451, -276, -95, 1]}, "seebeck_coefficient_by_axis_microvolt_per_K": {"best conducting": {"300 K": [-354, -185, -112, -55], "600 K": [-540, -351, -203, -99], "900 K": [-488, -452, -275, -130]}, "second": {"300 K": [-343, -170, -84, -43], "600 K": [-494, -304, -155, -78], "900 K": [-584, -402, -225, -109]}, "third": {"300 K": [-324, -147, -46, -74], "600 K": [-464, -274, -138, -134], "900 K": [-584, -404, -242, -165]}}, "conductivity_over_relaxation_time_1e18_per_ohm_m_s": {"300 K": [0.089, 0.82, 4.9, 23], "600 K": [0.054, 0.51, 3.9, 22], "900 K": [0.042, 0.34, 3.0, 20]}, "conductivity_over_relaxation_time_by_axis_1e18_per_ohm_m_s": {"best conducting": {"300 K": [0.1, 0.98, 7.1, 46], "600 K": [0.074, 0.72, 6.1, 42], "900 K": [0.069, 0.54, 5.0, 37]}, "second": {"300 K": [0.099, 0.91, 5.2, 17], "600 K": [0.057, 0.54, 3.9, 16], "900 K": [0.038, 0.32, 2.7, 15]}, "third": {"300 K": [0.065, 0.56, 2.2, 6.2], "600 K": [0.03, 0.28, 1.7, 7.4], "900 K": [0.019, 0.16, 1.3, 7.8]}}, "undoped_seebeck_coefficient_microvolt_per_K": {"600 K": -427, "900 K": -233}, "undoped_seebeck_coefficient_with_scattering_by_density_of_states_microvolt_per_K": {"600 K": -762, "900 K": -471}, "undoped_seebeck_coefficient_by_axis_microvolt_per_K": {"best conducting": {"600 K": -106, "900 K": -25}, "second": {"600 K": -894, "900 K": -660}, "third": {"600 K": -869, "900 K": -657}}, "undoped_conductivity_over_relaxation_time_1e18_per_ohm_m_s": {"600 K": 0.00057, "900 K": 0.021}, "undoped_conductivity_over_relaxation_time_by_axis_1e18_per_ohm_m_s": {"best conducting": {"600 K": 0.001, "900 K": 0.042}, "second": {"600 K": 0.00046, "900 K": 0.014}, "third": {"600 K": 0.00025, "900 K": 0.0067}}, "undoped_carriers_of_each_sign_per_cm3": {"600 K": 7900000000000000.0, "900 K": 4.1e+17}, "fermi_level_above_the_conduction_band_bottom_eV": {"300 K": [-0.03, 0.04, 0.15, 0.33], "600 K": [-0.16, -0.04, 0.11, 0.31], "900 K": [-0.32, -0.15, 0.04, 0.27]}, "conductivity_mass_in_electron_masses": {"300 K": [0.32, 0.35, 0.58, 1.2], "600 K": [0.52, 0.55, 0.73, 1.3], "900 K": [0.82, 0.83, 0.94, 1.4]}, "seebeck_mass_in_electron_masses": {"300 K": [0.31, 0.34, 0.71, 1.8], "600 K": [0.57, 0.6, 0.85, 1.8], "900 K": [0.93, 0.95, 1.1, 1.7]}, "highest_power_factor_over_relaxation_time_1e10_W_per_m_K2_s": {"300 K": 6.7, "600 K": 21, "900 K": 33}, "doping_at_that_power_factor_per_cm3": {"300 K": 1e+21, "600 K": 1e+21, "900 K": 1e+21}, "seebeck_coefficient_at_that_power_factor_microvolt_per_K": {"300 K": -54, "600 K": -98, "900 K": -130}, "with_a_coefficient_of_at_least_100_microvolt_per_K": {"highest_power_factor_over_relaxation_time_1e10_W_per_m_K2_s": {"300 K": 3.9, "600 K": 20}, "doping_at_that_power_factor_per_cm3": {"300 K": 7e+19, "600 K": 9e+20}, "seebeck_coefficient_at_that_power_factor_microvolt_per_K": {"300 K": -101, "600 K": -101}}, "gap_of_these_bands_eV": 0.98}, "ground_state": {"method": "r²SCAN", "program": "dft", "energy_above_hull_meV_per_atom": 48, "magnetic_order": "none"}, "notes_on_the_results": {"notes": ["The undoped crystal's own electrons and holes change the coefficient by 10 μV/K or more up to 10¹⁸ per cm³ at 900 K, and the second set's often at heavier doping and lower temperature too. Those values hang on the gap, and on giving electrons and holes the same relaxation time. r²SCAN usually makes a gap too narrow. HSE06 gives these bands a gap of 1.67 eV.", "The bands have a gap of 0.98 eV, against a gap of 0.98 eV without spin–orbit coupling.", "Within 0.3 eV of their bottom, the conduction bands have minima at Γ (one valley) and at the zone-boundary point k = (0, 0, 0.5) (one valley, 0.12 eV higher). Here k is in the reciprocal axes of the conventional cell. Valleys with a barrier of under 15 meV between them count as one. Where two bands cross, the interpolation can make the crossing look like a valley.", "The sums count the calculated bands' states within 1.2 eV of the band edges, with BoltzTraP2's limit on the Fermi function's argument (fd._FD_XMAX) set to 60. For the second set, our script finds the mean squared velocity at each energy in bins of 0.005 meV, on up to eight randomly shifted k-meshes.", "BoltzTraP2 interpolated the bands from 375 k-points that symmetry leaves distinct, and misses further points near the edges by about 1 meV. The crystal's lattice planes lie up to 8.2 Å apart, so each k-point near a band edge was put on a line of 12 across the zone, at right angles to those planes. As a check, the sums were repeated with lines of half as many, and with a Fourier series that is smoother from one line to the next, each time with other random shifts. That changes the given tables of Seebeck coefficients and conductivities by 2% or less, with a coefficient's size taken as at least 86 μV/K and at most 500.", "The undoped values hang on the gap, and the coefficient above all on the assumption that electrons and holes have the same relaxation time. At 600 K they hold only for a perfect crystal, since a real one's defects can outnumber so few carriers. At 300 K so few carriers cross the gap that they aren't given.", "The highest power factor is sought among the dopings of 10¹⁷ to 10²¹ per cm³ that give the coefficient the carriers' own sign, and leave the Fermi level within 0.5 eV of the gap. At 300, 600 and 900 K it is still rising at one of those limits. At 300 and 600 K its coefficient is under 100 μV/K in size, so the carriers' own conduction of heat would leave a poor thermoelectric."]}, "run_times": {"this_property": ["r²SCAN+SOC single point with band energies, 3 runs (12 atoms, 72 k-points): from 26 s (bands at 48 k-points) to 66 s (bands at 78 k-points) on 16 vCPUs (Intel Xeon), summing to 2.3 min.", "r²SCAN+SOC single point with band energies (12 atoms, 72 k-points, bands at 240 k-points): 49 s on 16 vCPUs (Intel Xeon).", "BoltzTraP2, band interpolation and Boltzmann transport, 3 runs (12 atoms, 7 bands): from 8 s to 15 s (both of those: 375 irreducible k-points) on 4 vCPUs (Intel Xeon), summing to 35 s.", "BoltzTraP2, band interpolation and search for valleys (12 atoms, 7 bands, 141 irreducible k-points): 2 s on 4 vCPUs (Intel Xeon).", "Together these used 52 vCPU-minutes."]}}